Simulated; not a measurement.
{"formula": "Ba2Ti2O5", "space_group": "Imma", "property": "relaxed structure and formation energy", "method": {"name": "r²SCAN+U (U = 1.4 eV on Ti)", "program": "dft", "known_error": "On oxides and halides with a U in our tests, it missed measured formation enthalpies by 0.03 eV per atom and volumes by 1% on average. Its competing phases and elements may have used any of our builds. Put on one zero, their energies agreed within 0.13 meV per atom in nine of ten, but about one magnetic run in fifty ended in another state."}, "notes": ["A learned potential took the relaxation's first steps, and DFT finished it. No distortion of lower symmetry was looked for, except any that an order of spins or orbitals brings, so the crystal may be unstable against one.", "The hull is built from a list of measured and predicted phases of these elements, in the same method. Most of those were relaxed by a learned potential and then loosely by DFT, which in a few left the potential's cell as it was.", "The energies of the metals with a U, and of O₂, F₂ and Cl₂, each have a shift that is fitted to measured formation enthalpies.", "The states at the Fermi level are averaged over about 0.1 eV.", "A label such as Ti1 counts that element's sites, in the structure's order.", "The formation energy is relative to bcc Ba, Ti's fitted energy and O₂'s fitted energy.", "The relaxed crystal is itself among the listed phases, one from the Materials Project.", "r²SCAN+U can choose the wrong magnetic order, or give one to a crystal that really has none.", "A U can give moments to a compound with one d electron that really has none, as it does the metal SrVO₃, and VO₂, whose ions really pair."], "caution": "Some of these results are doubtful; see the notes after them.", "structure": {"cell": {"a": 5.77, "b": 16.023, "c": 5.843}, "sites": [["Ba", "8h", 0, 0.1164, 0.5033], ["Ti", "4a", 0, 0, 0], ["Ti", "4e", 0, 0.25, 0.0403], ["O", "4c", 0.25, 0.25, 0.25], ["O", "8g", 0.25, 0.0046, 0.25], ["O", "8h", 0, 0.1335, 0.9713]], "relaxed_in": "r²SCAN+U (U = 1.4 eV on Ti)", "before_relaxation": {"source": "a calculated one from the Open Quantum Materials Database", "space_group": "Imma", "cell": {"a": 5.772, "b": 15.981, "c": 5.751}, "sites": [["Ba", "8h", 0, 0.1186, 0.5008], ["Ti", "4a", 0, 0, 0], ["Ti", "4e", 0, 0.25, 0.0318], ["O", "4c", 0.25, 0.25, 0.25], ["O", "8g", 0.25, 0.0041, 0.25], ["O", "8h", 0, 0.1302, 0.9761]]}}, "values": {"formation_energy_eV_per_atom": -3.132, "energy_above_hull_meV_per_atom": 48, "band_gap_eV": 0.0, "states_at_fermi_level_per_eV_per_atom": 0.08, "unenhanced_sommerfeld_coefficient_mJ_per_K2_per_mol_of_atoms": 0.18, "density_g_per_cm3": 5.54, "volume_Å3_per_atom": 15.01, "magnetic_order": "ferromagnetic", "kind_of_order_is_decided_in_this_method": true, "net_moment_μB_per_formula_unit": 2.0, "dimensions_of_bonding": 3, "is_polar": false, "nearest_neighbours_Å": {"Ti–O": 1.89, "Ba–O": 2.74}, "neighbours": {"Ba": "10 O at 2.74 to 3.12 Å", "Ti1": "6 O (4 at 2.05 and 2 at 2.14 Å) [TiO₆ octahedron]", "Ti2": "4 O (2 at 1.89 and 2 at 1.91 Å) [TiO₄, with angles of 98, 99 and 156°]", "O1": "2 Ti at 1.89 Å (180° apart) and 4 Ba at 2.98 Å", "O2": "2 Ti at 2.05 Å (176° apart) and 4 Ba (2 at 2.74 and 2 at 2.81 Å)", "O3": "2 Ti at 1.91 and 2.14 Å (163° apart) and 4 Ba (1 at 2.75, 2 at 2.90 and 1 at 3.12 Å)"}, "shortest_distances_of_other_pairs_Å": {"Ba–Ti": 3.44, "Ba–Ba": 3.73, "Ti–Ti": 3.79}, "lowest_mixture_of_other_formulas": [{"formula": "Ba4Ti3O10", "space_group": "Fmm2", "share_of_atoms": 0.944, "formation_energy_eV_per_atom": -3.367, "structure_is_from": "the Materials Project"}, {"formula": "Ti", "share_of_atoms": 0.056}], "energy_above_that_mixture_meV_per_atom": 48}, "notes_on_the_results": {"notes": ["Through its 10 O, Ba shares faces with 5 Ba and 5 Ti, edges with 1 Ba and 2 Ti, and corners with 10 Ba and 1 Ti. Through its 6 O, Ti1 shares faces with 8 Ba, and corners with 6 Ti (Ti–O–Ti 163 to 176°). Through its 4 O, Ti2 shares faces with 2 Ba, edges with 4 Ba, and corners with 2 Ba and 4 Ti (Ti–O–Ti 163 to 180°).", "Another structure of this formula, one from OQMD in space group P4/mmm, lies 12 meV per atom above the crystal.", "The lowest calculated mixture of competing phases rests on the fitted energy of Ti, with which that metal's compounds are usually off by 0.1 eV for each of its atoms, and seldom by over 0.3. Alloys and other metal-rich compounds of Ti are left out in r²SCAN+U, and one of them might lower the mixture.", "Occupations of the d shells' natural orbitals, out of 1 for each spin, with U = 1.4 eV on Ti: Ti1, majority 0.83, 0.25, 0.21, 0.17, 0.14 and minority 0.23, 0.20, 0.12, 0.11, 0.09; Ti2, majority 0.64, 0.31, 0.29, 0.22, 0.18 and minority 0.24, 0.17 × 2, 0.16, 0.10.", "The electrons with a U may settle in several states, and this is the lowest that a search found in this cell.", "It has no gap, as the valence and conduction bands overlap, by at least 0.22 eV.", "The crystal comes out as a metal with its U, which suits insulators: a U favours moments, and an order of charges or orbitals that would open a gap can be missed."]}, "run_times": {"relaxation_and_ground_state": ["The learned potential PET-MAD, first guess at the structure, which DFT may not use (18 atoms): 17 s on 4 vCPUs (AMD EPYC).", "r²SCAN+U single point, 5 runs (18 atoms): from 8 s (24 k-points, spin-polarised, light settings) to 22 s (32 k-points, spin-polarised) on 4 vCPUs (AMD EPYC), summing to 81 s.", "r²SCAN+U single point, 17 runs (spin-polarised): from 9 s (18 atoms, 120 k-points, light settings) to 67 s (36 atoms, 196 k-points) on 16 vCPUs (AMD EPYC), summing to 7.2 min.", "r²SCAN+U search for the lowest filling of the orbitals, 2 runs (18 atoms, 9 k-points, spin-polarised, light settings): 14 s to 2.8 min each on 4 vCPUs (AMD EPYC).", "r²SCAN+U relaxation, 4 runs (spin-polarised): from 26 s (18 atoms, 147 k-points, 6 steps) to 83 s (36 atoms, 80 k-points, 5 steps) on 16 vCPUs (AMD EPYC), summing to 3.0 min.", "r²SCAN+U single point with band energies, 4 runs (18 atoms, 392 k-points, spin-polarised): from 14 s (bands at 16 k-points) to 39 s (bands at 143 k-points) on 16 vCPUs (AMD EPYC), summing to 1.7 min.", "Together these used 3.5 vCPU-hours."]}}